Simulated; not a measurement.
{"formula": "Ca2ZnSb2", "space_group": "Cmc2_1", "property": "piezoelectric response", "method": {"name": "r²SCAN+rVV10, from the Berry phases and stresses of strained cells, the Born charges and the vibrations at Γ, at 0 K, with the response to a field in r²SCAN", "program": "dft", "known_error": "In our tests of r²SCAN on three crystals like wurtzite, d₃₃ was 2 to 20% from the measured one, and a soft crystal's coefficients, or those whose electrons' and atoms' parts largely cancel, can be much further off."}, "notes": ["The coefficients are the independent ones of one domain, in Voigt's notation, with x along a and y in the plane of a and b. e is for a held strain, and d for a free crystal. Both change sign in the inverted crystal.", "The values leave out spin–orbit coupling.", "The remaining notes are on the crystal's structure and ground state.", "With spin–orbit coupling a gap in r²SCAN+rVV10 is usually too narrow, so it needn't be nearer the real one than the gap without."], "caution": "The crystal's structure or ground state is in some doubt; see the notes after the results.", "structure": {"cell": {"a": 4.513, "b": 16.926, "c": 7.263}, "sites": [["Ca", "4a", 0, 0.02, 0], ["Ca", "4a", 0, 0.2028, 0.3053], ["Zn", "4a", 0, 0.4088, 0.159], ["Sb", "4a", 0, 0.1689, 0.7519], ["Sb", "4a", 0, 0.4319, 0.7804]], "relaxed_in": "r²SCAN+rVV10", "starting_structure": "a calculated one from the Open Quantum Materials Database"}, "values": {"largest_longitudinal_e_C_per_m2": 1.38, "largest_longitudinal_d_pC_per_N": 65.7, "largest_shear_d_pC_per_N": 71.9, "size_of_hydrostatic_d_pC_per_N": 28.7, "largest_longitudinal_g_mV_m_per_N": 225, "largest_thickness_coupling_k2_percent": 22.2, "largest_shear_thickness_coupling_k2_percent": 27.2, "largest_clamped_film_e31f_C_per_m2": 1.65, "largest_harvesting_figure_GPa": 11.6, "e_C_per_m2": {"e15": -0.03, "e24": -0.2, "e31": -0.21, "e32": -0.65, "e33": 1.38}, "d_pC_per_N": {"d15": -0.9, "d24": -10.5, "d31": -12.1, "d32": -24.9, "d33": 65.7}, "elastic_constants_GPa": {"C11": 106, "C12": 35.4, "C13": 29.8, "C22": 78.8, "C23": 26.6, "C33": 36.6, "C44": 19.0, "C55": 34.6, "C66": 40.8}}, "ground_state": {"method": "r²SCAN+rVV10", "program": "dft", "energy_above_hull_meV_per_atom": 0, "magnetic_order": "none"}, "notes_on_the_results": {"notes": ["The longitudinal e is largest in size along c, at +1.38 C/m². Of that, +0.30 comes from the electrons with the atoms held, and +1.08 from the atoms' shifts, to which the vibration at 82 cm⁻¹ (81% Ca and 17% Sb, by kinetic energy) gives +1.15.", "A plate's most nearly longitudinal thickness vibration has a coupling k² of up to 22.2%, with the plate's normal along c. Along it, the static permittivity with the cell held is 20.6, and the stiffness against stretching is 37 GPa. A shear thickness vibration's k² is up to 27.2%, with the normal along (x, y, z) = (0.00, 0.53, 0.85). Its motion is along (x, y, z) = (0.00, 0.71, −0.70), with an e of 0.93 C/m² in size and a stiffness at zero field of 13.3 GPa. The static permittivity along that normal is 19.9.", "In a film that its substrate holds in the plane, the transverse coefficient e₃₁,f, which is the charge on its faces for a stretch in the plane, is up to 1.65 C/m² in size, with the film's normal along c. With that normal, e₃₁,f is −1.65 C/m² for a stretch along (x, y, z) = (0.00, 1.00, 0.00), against −1.33 for one across that. Of the −1.65, −0.26 comes from the electrons with the atoms held, and −1.39 from the atoms' shifts, to which the vibration at 82 cm⁻¹ (81% Ca and 17% Sb, by kinetic energy) gives −1.16. The harvesting figure e₃₁,f²/ε is up to 11.6 GPa, with the normal along c, where the film's relative permittivity is 26.5.", "In size, the largest longitudinal d is 65.7 pC/N, along c. The largest voltage coefficient g of a plate with electrodes on its faces, which is d over the free crystal's permittivity, both along its normal, is 225 mV m/N, along c. The largest shear coefficient of any cut is 71.9 pC/N in size, with the field along (x, y, z) = (0.00, 0.56, 0.83), and the shear in a plane that contains the field. The hydrostatic coefficient, which is the polarisation that an equal pressure on all sides gives, is 28.7 pC/N in size. For a field along the polar axis, in whichever sense gives the larger result, the least of the three principal strain coefficients is −24.9 pC/N.", "The remaining notes are on the crystal's structure and ground state.", "In r²SCAN+rVV10, a gap as narrow as this crystal's is often half the real one, or less."]}, "run_times": {"this_property": ["r²SCAN+rVV10 finite-difference Γ-point phonons with their ground state (10 atoms, 160 k-points): 86 s on 16 vCPUs (AMD EPYC).", "r²SCAN DFPT permittivity and Born charges with their ground state (10 atoms, 160 k-points, 630-point k-mesh for the density and further k-points of its own for the field's response): 2.9 min on 16 vCPUs (AMD EPYC).", "r²SCAN+rVV10 single point with Berry-phase polarisation, 7 runs (10 atoms, 700 k-points): 28 to 48 s each on 16 vCPUs (AMD EPYC), summing to 4.5 min.", "Together these used 2.3 vCPU-hours."]}}